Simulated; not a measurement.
{"formula": "Ti4Cr2In3C3", "space_group": "C2/c", "property": "relaxed structure and formation energy", "method": {"name": "r²SCAN", "program": "dft", "known_error": "On magnetic metals in our tests, it missed measured formation enthalpies by 0.08 eV per atom and volumes by 2% on average. Its competing phases and elements may have used any of our builds. Put on one zero, their energies agreed within 0.13 meV per atom in nine of ten, but about one magnetic run in fifty ended in another state."}, "notes": ["A learned potential took the relaxation's first steps, and DFT finished it. No distortion of lower symmetry was looked for, except any that an order of spins or orbitals brings, so the crystal may be unstable against one.", "The hull is built from a list of measured and predicted phases of these elements, in the same method. Most of those were relaxed by a learned potential and then loosely by DFT, which in a few left the potential's cell as it was.", "In our tests the cohesive energies of 22 transition metals missed by 0.4 eV per atom on average, and a compound carries its elements' errors in proportion.", "The states at the Fermi level are averaged over about 0.1 eV.", "A label such as Ti1 counts that element's sites, in the structure's order.", "Our list of phases has no other structure of this formula, so none was compared.", "r²SCAN puts the magnetic metals Cr, Fe and Co too low in energy beside many of their compounds, so one that has been made can seem unstable, most of all where that element is among its competing phases. In our tests, the formation energies of CoSb, Co₂P, Zr₂Co, HfCo₂, FeGe, FeSi and Cr₃Si lay about 0.1 to 0.2 eV per atom above measured ones, but those of Pt's alloys with Cr or Fe (CrPt₃, FePt, FePt₃ and Fe₃Pt) lay about as far below.", "r²SCAN can give a metal moments that are too large, or that the real one lacks, and can choose the wrong order."], "structure": {"cell": {"a": 9.261, "b": 5.353, "c": 14.278, "beta": 102.67}, "sites": [["Ti", "8f", 0.1099, 0.084, 0.08], ["Ti", "8f", 0.2238, 0.0828, 0.42], ["Cr", "8f", 0.0589, 0.4142, 0.9227], ["In", "4e", 0, 0.9092, 0.25], ["In", "8f", 0.1624, 0.4209, 0.2498], ["C", "4c", 0.25, 0.25, 0], ["C", "8f", 0.0829, 0.2515, 0.4996]], "relaxed_in": "r²SCAN", "before_relaxation": {"source": "a calculated one from the Open Quantum Materials Database", "space_group": "C2/c", "cell": {"a": 9.232, "b": 5.341, "c": 14.153, "beta": 102.64}, "sites": [["Ti", "8f", 0.1105, 0.0793, 0.0817], ["Ti", "8f", 0.2209, 0.0863, 0.4183], ["Cr", "8f", 0.0637, 0.4129, 0.9298], ["In", "4e", 0, 0.9033, 0.25], ["In", "8f", 0.1596, 0.4247, 0.2484], ["C", "4c", 0.25, 0.25, 0], ["C", "8f", 0.0805, 0.2579, 0.5]]}}, "values": {"formation_energy_eV_per_atom": -0.51, "energy_above_hull_meV_per_atom": 97, "cohesive_energy_eV_per_atom": 5.16, "band_gap_eV": 0.0, "states_at_fermi_level_per_eV_per_atom": 0.4, "unenhanced_sommerfeld_coefficient_mJ_per_K2_per_mol_of_atoms": 0.94, "density_g_per_cm3": 6.5, "volume_Å3_per_atom": 14.39, "magnetic_order": "antiferromagnetic", "kind_of_order_is_decided_in_this_method": true, "net_moment_μB_per_formula_unit": 0.0, "dimensions_of_bonding": 3, "is_polar": false, "nearest_neighbours_Å": {"Cr–C": 2.07, "Ti–C": 2.1, "Cr–In": 2.96}, "neighbours": {"Ti1 and Ti2": "3 C at 2.10 to 2.12 Å, 4 Cr at 2.81 to 3.10 Å, 5 Ti at 2.85 to 3.09 Å and 3 In at 2.97 to 2.98 Å", "Cr": "3 C (1 at 2.07 and 2 at 2.09 Å), 8 Ti at 2.81 to 3.10 Å, 1 Cr at 2.82 Å and 3 In (1 at 2.96 and 2 at 2.97 Å)", "In1 and In2": "2 Cr at 2.96 to 2.97 Å, 4 Ti at 2.97 to 2.98 Å and 6 In at 3.01 to 3.13 Å [anticuboctahedron]", "C1": "2 Cr at 2.07 Å and 4 Ti at 2.10 Å [CCr₂Ti₄ octahedron, angles 85 to 95°]", "C2": "2 Cr at 2.09 Å and 4 Ti (2 at 2.10, 1 at 2.11 and 1 at 2.12 Å) [CCr₂Ti₄ octahedron, angles 85 to 96°]"}, "lowest_mixture_of_other_formulas": [{"formula": "Ti3InC2", "space_group": "P6_3/mmc", "share_of_atoms": 0.5, "formation_energy_eV_per_atom": -0.887, "structure_is_by_analogy": true}, {"formula": "TiC", "space_group": "Fm-3m", "share_of_atoms": 0.167, "formation_energy_eV_per_atom": -0.98, "structure_is_from": "the Materials Project"}, {"formula": "Cr", "share_of_atoms": 0.167}, {"formula": "In", "share_of_atoms": 0.167}], "energy_above_that_mixture_meV_per_atom": 97}, "notes_on_the_results": {"notes": ["Through its 3 C, each Ti shares edges with 2 Ti and 1 Cr, and corners with 5 Ti (Ti–C–Ti 94 to 180°) and 4 Cr. Through its 3 C, Cr shares edges with 2 Ti and 1 Cr, and corners with 8 Ti and 1 Cr (Cr–C–Cr 180°). That count leaves out In.", "The formation energy is relative to ω-Ti (lower in r²SCAN than its usual form), antiferromagnetic bcc Cr, tetragonal In and graphite."]}, "run_times": {"relaxation_and_ground_state": ["The learned potential PET-OMat, first guess at the structure, which DFT may not use (24 atoms): 8 s on 4 vCPUs (Intel Xeon).", "r²SCAN single point, 24 runs: from 14 s (24 atoms, 36 k-points, spin-polarised) to 2.3 min (24 atoms, 288 k-points, spin-polarised) on 16 vCPUs (Intel Xeon), summing to 23 min.", "r²SCAN relaxation, 5 runs (spin-polarised): from 71 s (24 atoms, 120 k-points, 6 steps) to 3.6 min (48 atoms, 60 k-points, 8 steps) on 16 vCPUs (Intel Xeon), summing to 9.5 min.", "r²SCAN single point with band energies (48 atoms, 144 k-points, bands at 115 k-points, spin-polarised): 3.7 min on 16 vCPUs (Intel Xeon).", "Together these used 9.6 vCPU-hours."]}}